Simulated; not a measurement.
{"material": "amorphous Hf₅₂Si₃₃La₁₅ oxide", "family": "amorphous high-κ oxides", "design": {"base": "Hf", "second": "Si", "second_percent": 33, "third": "La", "third_percent": 15, "fourth": null, "fourth_percent": 0, "nitrogen": 0}, "nominal_atomic_percent": {"Hf": 17.78, "La": 5.13, "O": 65.81, "Si": 11.28}, "method": "One cell of this glass, which learned potentials quenched from the melt and DFT then relaxed. One cell's values scatter about the glass's. Springs kept the hot anions from pairing. So fast a quench leaves more disorder than a real glass has, and the composition may really crystallise or unmix. VASP then calculated the cells in r²SCAN+rVV10 at one k-point, without spin. A cell counts as relaxed if no force is over 0.15 eV/Å. A learned potential proposes how the ions follow a strain or a field, and directions in which it slides are pinned. That can leave one cell's modulus a fifth too high. The moduli are Voigt's averages, an upper bound. Neighbours are counted within 1.32 times the cation's usual distance to its three nearest anions, and their means are over the cations. The mean bond length averages each kind of bond's median. The formation energy is from the elements' crystals and molecules, whose runs had their own cutoff and k-meshes, with no correction. The electrons' responses are plain r²SCAN's. The spectrum is of independent electrons on a finer mesh, with the empty bands raised by HSE06's shift. Tauc's line is fitted where α is 30,000 to 200,000 per cm, and no gap is given where it ends well below the cells' lowest transitions. The index is at 633 nm, from ε∞ in a finite field, with that spectrum's dispersion.", "check_against_measurements": {"summary": "Against measurements on dense films and bulk glasses of oxides and oxynitrides, this method's mean error, and its root-mean-square error in a change, were: density 1% low and 5% (45 cases); Young's modulus 18% low and 21% (29 cases); index 1% high and 3% (34 cases); dielectric constant κ 3% low and 37% (76 cases); Tauc gap 13% low and 23% (31 cases, and 1 with no value). Over amorphous materials of all sorts, they were 1% high and 2% for 50 bond lengths, and 1% high and 13% for 53 coordination numbers. No formation energy or thermal conductivity was compared.", "properties": {"density": {"bar": "met", "least_change_taken_as_resolved": "12%"}, "Young's modulus": {"bar": "missed, with an error in a change of 21% (23% among films), against a bar of 11% and 64% for predicting no change", "least_change_taken_as_resolved": "26%"}, "refractive index": {"bar": "missed, with an error in a change of 4.1% among films, against a bar of 3.5% and 19% for predicting no change", "least_change_taken_as_resolved": "7%"}, "dielectric constant κ": {"bar": "missed, with an error in a change of 37% (45% among films), against a bar of 15% and 90% for predicting no change", "least_change_taken_as_resolved": "57%"}, "Tauc gap": {"bar": "missed, with an error in a change of 23%, against a bar of 9% and 39% for predicting no change", "least_change_taken_as_resolved": "26%"}, "mean bond length": {"bar": "missed, with an error in a change of 2.7% among films, against a bar of 2% and 22% for predicting no change", "least_change_taken_as_resolved": "4%"}, "mean coordination number": {"bar": "missed, with an error in a change of 13% (15% among films), against a bar of 10% and 69% for predicting no change", "least_change_taken_as_resolved": "17%"}}}, "atoms_in_the_cell": {"Hf": 18, "La": 6, "O": 67, "Si": 11}, "density_g_per_cm3": 6.645, "youngs_modulus_gpa": 110.692, "mean_coordination": 5.6, "mean_bond_length_angstrom": 2.067, "formation_energy_ev_per_atom": -3.508, "bulk_modulus_gpa": 93.208, "shear_modulus_gpa": 42.506, "failures": [], "structure_from_the_learned_potential": {"cubic_cell_side_angstrom": 11.099, "positions_angstrom": {"Hf": [[9.243, 10.513, 7.926], [3.889, 2.508, 4.676], [8.17, 7.565, 7.424], [8.68, 4.441, 8.713], [1.054, 8.11, 1.064], [2.751, 5.388, 0.291], [5.879, 5.014, 3.033], [5.84, 9.879, 8.557], [7.116, 1.37, 5.99], [3.16, 7.759, 8.962], [3.704, 7.42, 2.689], [1.785, 7.583, 5.981], [3.259, 4.699, 7.534], [0.442, 5.892, 8.581], [5.187, 7.386, 5.471], [9.699, 10.047, 0.701], [6.35, 8.327, 0.059], [4.215, 10.649, 6.029]], "La": [[3.799, 10.543, 0.727], [9.131, 8.232, 4.099], [6.905, 1.786, 2.108], [1.241, 10.376, 3.938], [5.63, 2.143, 8.99], [0.285, 3.587, 5.782]], "O": [[9.239, 0.793, 6.416], [6.86, 4.104, 9.748], [4.432, 0.072, 7.96], [9.354, 8.975, 6.67], [0.385, 2.697, 2.045], [1.278, 7.727, 8.028], [2.914, 3.051, 8.805], [4.097, 1.531, 10.606], [8.272, 1.447, 4.262], [4.148, 5.565, 1.907], [6.331, 4.029, 1.263], [1.834, 6.477, 1.903], [8.597, 2.387, 8.768], [8.122, 8.989, 0.645], [7.409, 3.338, 6.479], [0.116, 10.536, 8.342], [7.761, 8.995, 8.743], [3.122, 0.692, 4.72], [10.603, 4.136, 7.999], [5.587, 3.086, 3.685], [2.537, 9.475, 5.983], [3.841, 6.712, 7.143], [9.027, 3.229, 2.263], [2.684, 7.457, 10.903], [9.534, 0.709, 1.728], [7.305, 1.626, 10.925], [9.952, 10.381, 4.317], [10.152, 4.699, 4.301], [2.773, 3.084, 3.058], [0.404, 8.089, 4.754], [2.516, 5.695, 9.174], [2.774, 3.56, 5.92], [1.598, 0.99, 9.942], [9.181, 5.145, 10.459], [11.078, 1.526, 4.659], [7.851, 5.38, 3.228], [7.331, 5.606, 7.533], [10.548, 7.405, 11.06], [5.275, 8.984, 6.786], [2.157, 0.775, 1.864], [2.303, 3.121, 0.395], [5.136, 8.076, 9.384], [6.115, 10.978, 4.985], [7.262, 7.53, 5.652], [5.134, 1.801, 6.195], [3.207, 7.022, 4.627], [5.558, 6.935, 3.493], [9.924, 2.415, 10.991], [4.508, 4.784, 10.553], [5.687, 5.248, 5.356], [5.174, 4.144, 7.619], [1.364, 5.539, 6.754], [9.654, 6.491, 8.175], [5.806, 10.287, 10.503], [4.691, 9.156, 4.195], [0.52, 9.891, 10.91], [6.604, 6.365, 0.088], [9.205, 0.065, 9.987], [0.642, 5.24, 10.713], [7.355, 9.406, 3.28], [10.079, 5.61, 1.828], [5.422, 0.005, 2.461], [4.921, 8.493, 1.366], [7.15, 0.28, 7.756], [10.707, 9.065, 2.149], [2.432, 9.074, 2.246], [2.593, 9.705, 9.409]], "Si": [[5.952, 10.057, 3.61], [9.292, 4.726, 2.958], [2.686, 2.176, 10.135], [10.073, 2.233, 1.488], [6.394, 4.59, 6.648], [9.67, 0.764, 4.807], [8.729, 1.634, 10.177], [10.324, 5.825, 0.243], [6.081, 4.859, 10.958], [1.197, 10.537, 9.532], [1.967, 2.359, 1.895]]}}, "structure_relaxed_by_dft": {"cubic_cell_side_angstrom": 11.069, "positions_angstrom": {"Hf": [[9.202, 10.488, 7.907], [3.905, 2.511, 4.75], [8.073, 7.59, 7.316], [8.626, 4.39, 8.472], [1.009, 8.035, 1.055], [2.72, 5.31, 0.291], [5.831, 4.99, 3.011], [5.883, 9.843, 8.595], [7.152, 1.399, 5.994], [3.132, 7.746, 9.009], [3.641, 7.346, 2.661], [1.788, 7.574, 6.021], [3.179, 4.713, 7.6], [0.326, 5.939, 8.603], [5.155, 7.363, 5.452], [9.623, 10.075, 0.725], [6.336, 8.273, 0.12], [4.282, 10.595, 6.051]], "La": [[3.775, 10.464, 0.742], [9.124, 8.23, 4.088], [6.888, 1.776, 2.092], [1.309, 10.354, 3.996], [5.579, 2.142, 8.956], [0.345, 3.718, 5.634]], "O": [[9.22, 0.766, 6.374], [6.898, 4.095, 9.69], [4.441, 0.015, 7.994], [9.246, 9.018, 6.556], [0.369, 2.674, 2.064], [1.257, 7.741, 8.055], [2.851, 3.068, 8.874], [4.077, 1.459, 10.568], [8.298, 1.548, 4.264], [4.095, 5.482, 1.913], [6.288, 3.98, 1.245], [1.757, 6.385, 1.89], [8.622, 2.355, 8.687], [8.185, 8.858, 0.523], [7.396, 3.409, 6.571], [0.112, 10.503, 8.319], [7.804, 8.993, 8.721], [3.182, 0.679, 4.777], [10.578, 4.141, 7.854], [5.569, 3.063, 3.698], [2.623, 9.424, 6.045], [3.81, 6.721, 7.17], [8.989, 3.305, 2.225], [2.758, 7.42, 10.969], [9.427, 0.771, 1.744], [7.277, 1.645, 10.865], [9.97, 10.421, 4.203], [10.134, 4.876, 4.175], [2.69, 3.061, 3.198], [0.435, 8.142, 4.776], [2.42, 5.733, 9.215], [2.769, 3.554, 5.985], [1.534, 0.985, 10.003], [9.313, 5.165, 10.138], [0.031, 1.576, 4.693], [7.782, 5.444, 3.164], [7.161, 5.694, 7.533], [10.864, 7.14, 10.661], [5.419, 8.927, 6.806], [2.146, 0.731, 1.965], [2.39, 3.039, 0.52], [5.119, 8.062, 9.42], [6.189, 10.974, 4.979], [7.242, 7.465, 5.512], [5.168, 1.794, 6.255], [3.178, 7.009, 4.622], [5.483, 6.902, 3.475], [9.891, 2.449, 10.954], [4.499, 4.739, 10.483], [5.605, 5.213, 5.33], [5.088, 4.13, 7.618], [1.365, 5.584, 6.776], [9.602, 6.476, 7.835], [5.832, 10.226, 10.552], [4.724, 9.159, 4.252], [0.436, 9.835, 10.905], [6.59, 6.313, 0.124], [9.187, 0.081, 9.98], [0.696, 4.86, 10.785], [7.35, 9.428, 3.16], [9.936, 5.695, 1.666], [5.361, 0.037, 2.487], [4.91, 8.463, 1.437], [7.142, 0.307, 7.762], [10.567, 8.887, 2.068], [2.373, 9.004, 2.246], [2.555, 9.685, 9.482]], "Si": [[5.959, 10.056, 3.599], [9.226, 4.82, 2.864], [2.657, 2.145, 10.178], [10.02, 2.274, 1.481], [6.294, 4.618, 6.659], [9.686, 0.81, 4.777], [8.71, 1.657, 10.128], [10.405, 5.651, 0.13], [6.077, 4.814, 10.899], [1.146, 10.508, 9.552], [1.952, 2.32, 1.99]]}}, "run_times": ["melt and quench on the learned potential PET-MAD-S 1.6 (with VASP's single points, to correct its pressure), 6 runs (100 to 102 atoms): 5,151 to 7,364 s each on 4 vCPUs (AMD EPYC).", "r²SCAN+rVV10 relaxation in VASP, 6 runs (100 to 102 atoms): 292 to 3,160 s each on 16 vCPUs (AMD EPYC, Intel Xeon).", "r²SCAN response to a field in VASP, 4 runs (100 to 102 atoms): 1,309 to 2,462 s each on 16 vCPUs (AMD EPYC, Intel Xeon).", "r²SCAN+rVV10 force constants in VASP, 4 runs (100 to 102 atoms): 553 to 827 s each on 16 vCPUs (AMD EPYC).", "r²SCAN+rVV10 elastic constants in VASP, 6 runs (100 to 102 atoms): 1,068 to 1,814 s each on 16 vCPUs (AMD EPYC, Intel Xeon).", "HSE06 levels in VASP, 4 runs (100 to 102 atoms): 227 to 406 s each on 16 vCPUs (AMD EPYC, Intel Xeon).", "r²SCAN optical spectrum in VASP, 4 runs (100 to 102 atoms): 650 to 830 s each on 16 vCPUs (AMD EPYC, Intel Xeon)."]}